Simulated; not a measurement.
{"step": "CH2C(O)CHC(CH)O* + O* → CH2C(O)CHC(C)O* + OH*", "face": "Rh(211)", "about": "Part of a network of reactions for the thermal atomic layer deposition of Rh on itself. The slab was cut from the crystal at rev-vdW-DF2's lattice (a = 3.811 Å), and is 8.4 Å thick, with its lowest 50% of atoms held. It has (111) terraces three atoms wide, between (100) steps. In rev-vdW-DF2's tests of this slab with Cl, CO and an adatom, a finer k-mesh than the energies' moved an energy of adsorption by up to 0.02 eV (1.3%), a wider cell (where the site was the same) by 0.006 eV (0.4%), and more held layers by 0.03 eV (1.7%), where the percentages are of those energies' mean size. The clean slab has no moment in rev-vdW-DF2, but r²SCAN+rVV10 has a magnetic state that is 2 meV an atom lower, which isn't used.", "method": "Plane-wave PAW DFT in our DFT code. rev-vdW-DF2 made the structures and vibrations, from starts that learned potentials proposed, and r²SCAN+rVV10, optB88-vdW and RPBE are single points on those structures. optB88-vdW is close kin to rev-vdW-DF2, so their agreement shows little, and RPBE has no dispersion, so it binds large fragments too weakly. A star marks what is adsorbed. Each fragment is alone in its cell on a clean face, where a film that grows is crowded and rough. Energies are electronic, with no zero-point energy unless they say so. The slab is Rh72, with its lowest 36 atoms held, in a cell of 1.07 nm² by 25 Å, with a dipole correction. Its k-mesh is 2×2 shifted for structures and 3×3 for energies, which are extrapolated from a Gaussian smearing of 0.2 eV. Each energy had a search for lower electronic states. rev-vdW-DF2's also tested for a magnet, and the other methods have spin only where it found one. Wavenumbers are with the slab held still, so by the reduced mass the stretch of a bond to one of its atoms is too low, by up to about half where that atom is much the lighter. Reactants and products are each at their lowest found, and apart, from runs that aren't among those timed here. Atoms count as bonded within 1.22 times the sum of their covalent radii plus 0.1 Å, and hollows of different stacking aren't told apart.", "search": "The learned potential PET-MAD began 18 scans and 40 guesses with the bonds half made, and refined the lowest, which it also tried at 24 other places. Another learned potential climbed from 32 copies of the lowest tops. DFT tried 4 of the lowest paths, and a lower one may exist. Moves between sites and conformers are taken to be faster than the step. One calculator jumped between all these structures, which is the likely cause of any warning on its trajectory's energy.", "known_errors": ["Against 15 barriers of small molecules on Ru, Rh, Ir and NiAl, derived from measurements (three are those of functionals that match molecular beams, one of them RPBE), the mean absolute error was 0.41 eV (46% of the mean size) in rev-vdW-DF2, 0.50 (55%) in r²SCAN+rVV10, 0.35 (39%) in optB88-vdW and 0.16 (18%) in RPBE. On average rev-vdW-DF2 put the 7 from the gas 0.56 eV (77%) too low, the 5 splittings on the surface 0.29 eV (31%) too low and the 3 recombinations 0.28 eV (22%) too high. In rev-vdW-DF2, 29 differences between them of over 0.2 eV (0.87 on average) were 58% off, and 86% had the right sign. So rev-vdW-DF2 missed our pass mark (0.2 eV and 25%, with differences under 50% off and 85% right in sign). RPBE met it. Trends between faces are barely tested. No measured case had a halogen, a precursor or a large ligand, or was on Mo or a silicide.", "A random 162 steps were searched again on PET-MAD alone, about three times as hard and from another seed. In rev-vdW-DF2 its top was over 0.1 eV lower (about 14% of a typical barrier) in 24, and that much higher in 11. Only 10 of the lower ones were converged saddles that lead to the products, and those were at most 0.5 eV lower.", "As a test of the program alone, VASP made r²SCAN+rVV10 single points on the same structures for 1099 steps of smaller fragments without spin. Its barriers differed from our DFT code's by a mean 0.004 eV (0.6% of their mean size), and by at most 0.03."], "outcome": "The top is a saddle that was converged on DFT's forces, with a negative curvature along its mode. DFT relaxations from its two sides gave the structures before and after it. Those could stop at 0.05 eV/Å, so either may be a shelf and no true minimum.", "top_above_the_reactants_eV": {"rev-vdW-DF2": 1.43, "r²SCAN+rVV10": 1.51, "optB88-vdW": 1.49, "RPBE": 1.42, "range": "0.09 eV, 6% of their mean size (0.08 eV without RPBE)"}, "reaction_energy_eV": {"rev-vdW-DF2": -0.36, "r²SCAN+rVV10": -0.42, "optB88-vdW": -0.31, "RPBE": -0.46, "range": "0.15 eV, 39% of their mean size (0.11 eV without RPBE)", "signs": "agree"}, "rates": {"about": "By transition-state theory, at kT/h over the highest in free energy of the top and the two sides, with no tunnelling, diffusion or count of equivalent paths. Where two fragments meet, a constant is per site, and is to be multiplied by both coverages. The adsorbate's atoms vibrate harmonically on a rigid slab, with imaginary modes and those under 50 cm⁻¹ raised to that, which understates the entropy of what is loosely bound.", "°C": [200, 300, 400], "forward": {"rev-vdW-DF2_zero_point_change_to_the_top_eV": -0.15, "rev-vdW-DF2_prefactor_over_the_top_at_300_°C_per_s": "9.1e+12", "log10_rate_constant_per_s": {"rev-vdW-DF2": [-0.7, 1.7, 3.5], "r²SCAN+rVV10": [-1.5, 1.1, 2.9], "optB88-vdW": [-1.3, 1.2, 3.0], "RPBE": [-0.6, 1.8, 3.6], "range": [0.9, 0.7, 0.7], "range_without_RPBE": [0.8, 0.6, 0.6]}}, "backward": {"rev-vdW-DF2_zero_point_change_to_the_top_eV": -0.14, "rev-vdW-DF2_prefactor_over_the_top_at_300_°C_per_s": "4.2e+12", "log10_rate_constant_per_s": {"rev-vdW-DF2": [-5.0, -1.9, 0.3], "r²SCAN+rVV10": [-6.4, -3.1, -0.7], "optB88-vdW": [-5.1, -2.0, 0.2], "RPBE": [-5.9, -2.7, -0.4], "range": [1.4, 1.2, 1.0], "range_without_RPBE": [1.4, 1.2, 1.0]}}}, "in_rev-vdW-DF2": {"apart": {"CH2C(O)CHC(CH)O*": "C to 2 Rh; O to 1 Rh (×2); C to 1 Rh (×2)", "O*": "O to 2 Rh", "CH2C(O)CHC(C)O*": "C to 3 Rh; C to 1 Rh (×3); O to 1 Rh (×2)", "OH*": "O to 2 Rh"}, "along_the_path": {"before": {"eV_against_the_top_on_the_structures_mesh": -0.68, "parting_C1–H2_Å": 1.1, "forming_H2–O12_Å": 2.35, "bonded": "C to 2 Rh; O to 1 Rh (×2); C to 1 Rh (×2); O to 2 Rh"}, "top": {"eV_against_the_top_on_the_structures_mesh": 0.0, "parting_C1–H2_Å": 1.35, "forming_H2–O12_Å": 1.27, "bonded": "C to 2 Rh; C to 1 Rh (×3); O to 1 Rh (×2); O to 2 Rh"}, "after": {"eV_against_the_top_on_the_structures_mesh": -1.1, "parting_C1–H2_Å": 3.47, "forming_H2–O12_Å": 0.98, "bonded": "C to 3 Rh; C to 1 Rh (×3); O to 1 Rh (×2); O to 2 Rh"}}, "at_the_top": {"bonds_to_the_slab_Å": {"C1–Rh(s)": [1.99, 2.04], "C3–Rh(s)": [2.45], "O4–Rh(s)": [2.26], "C5–Rh(s)": [2.18], "C8–Rh(s)": [2.13], "O11–Rh(s)": [2.05], "O12–Rh(s)": [1.92, 2.03]}, "own_bonds_Å": {"C1–H2": 1.35, "C1–C3": 1.47, "C3–O4": 1.31, "C3–C5": 1.45, "C5–C7": 1.47, "C7–C8": 1.44, "C7–O11": 1.32}, "bader_charge_e": -1.57, "bader_charges_e": {"C1": -0.42, "C3": 0.68, "O4": -1.04, "C5": -0.1, "C7": 0.67, "C8": -0.12, "O11": -1.02, "O12": -0.8}, "work_function_eV": {"clean": 5.15, "with_it": 5.22}, "d_band_centre_of_the_bonded_atoms_when_clean_eV": -1.71, "largest_move_of_a_slab_atom_Å": 0.21, "wavenumbers_cm-1": "1482i 92 123 147 195 264 280 323 348 376 383 409 471 482 531 559 599 608 693 698 830 861 911 937 989 1050 1144 1211 1233 1255 1288 1349 1407 2995 3039 3085", "structure_Å": "C1 0.00 0.00 0.44; H2 -1.23 -0.23 0.95; C3 0.86 -0.95 1.16; O4 0.40 -2.16 1.36; C5 2.23 -0.65 1.50; H6 2.83 -1.52 1.80; C7 2.87 0.62 1.85; C8 2.21 1.88 2.07; H9 1.14 1.85 2.31; H10 2.80 2.60 2.66; O11 4.18 0.56 2.00; O12 -2.18 -1.01 1.25; Rh(s) -0.20 -0.87 -1.40; Rh(s) 0.15 1.70 -0.58; Rh(s) 2.33 -0.10 -0.60; Rh(s) -1.48 -2.59 0.18; Rh(s) 2.58 2.53 0.07; Rh(s) 4.76 0.81 0.05; Rh(s) -3.67 -0.87 0.06"}}, "run_times": ["a search for a fragment's poses with the learned potential PET-MAD (83 atoms): 630 s on 16 vCPUs (AMD EPYC).", "a search for a step's saddles with the learned potential PET-MAD (84 atoms): 1,726 s on 16 vCPUs (Intel Xeon).", "rev-vdW-DF2 search for a saddle and its ends in our DFT code, with the learned potential PET-MAD choosing the steps, 2 runs (84 atoms): 503 to 966 s each on 16 vCPUs (AMD EPYC).", "rev-vdW-DF2 relaxation of a slab in our DFT code (72 atoms): 34 s on 16 vCPUs (AMD EPYC).", "rev-vdW-DF2 single point on a slab in our DFT code, with a search for lower electronic states, 3 runs (72 to 84 atoms): 25 to 873 s each on 16 vCPUs (AMD EPYC, Intel Xeon).", "r²SCAN+rVV10 single point on a slab in our DFT code, with a search for lower electronic states, 2 runs (72 to 84 atoms): 122 to 241 s each on 16 vCPUs (AMD EPYC).", "optB88-vdW single point on a slab in our DFT code, with a search for lower electronic states, 2 runs (72 to 84 atoms): 38 to 194 s each on 16 vCPUs (AMD EPYC, Intel Xeon).", "RPBE single point on a slab in our DFT code, with a search for lower electronic states, 2 runs (72 to 84 atoms): 29 to 108 s each on 16 vCPUs (AMD EPYC, Intel Xeon).", "searches for saddles and their ends with a learned potential, and not DFT (84 atoms): 33 s on one shared H100.", "rev-vdW-DF2 force constants of an adsorbate by finite differences in our DFT code, 2 runs (84 atoms): 591 to 634 s each on 16 vCPUs (AMD EPYC)."]}